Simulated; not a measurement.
{"formula": "PbS", "space_group": "Fm-3m", "property": "effective masses", "method": {"name": "r²SCAN+rVV10 without spin–orbit coupling or phonons, as the bare bands' conductivity masses, averaged over each edge's carriers at 300 K", "program": "The DFT code and BoltzTraP2 26.3.1", "known_error": "In our tests on two lead chalcogenides, of whose gaps spin–orbit coupling takes much, masses without it were about four times the measured ones or more."}, "notes": ["The distance to the next band is the least at one k-point, among the states within 0.1 eV of the edge.", "The remaining notes are on the crystal's structure and ground state.", "The ground state's two gaps alone don't show whether spin–orbit coupling has inverted the bands.", "Without spin–orbit coupling, the gap in r²SCAN+rVV10 of a compound of Pb, Bi or Po can be far wider than the real one, as it is in PbTe and Bi₂Te₃.", "With spin–orbit coupling a gap in r²SCAN+rVV10 is usually too narrow, unless the bands are inverted, so it needn't be nearer the real one than the gap without."], "caution": "Some of these results are doubtful; see the notes after them.", "structure": {"cell": {"a": 5.941}, "sites": [["Pb", "4a", 0, 0, 0], ["S", "4b", 0.5, 0.5, 0.5]], "relaxed_in": "r²SCAN+rVV10", "starting_structure": "a calculated one from the Materials Project"}, "values": {"electron_mass_mₑ": 0.19, "electron_density_of_states_mass_mₑ": 0.45, "effective_density_of_conduction_states_at_300_K_per_cm3": 7.5e+18, "conduction_bottom_at": "L", "distance_to_the_next_conduction_band_eV": 1.5, "hole_mass_mₑ": 0.16, "hole_density_of_states_mass_mₑ": 0.39, "effective_density_of_valence_states_at_300_K_per_cm3": 6e+18, "valence_top_at": "L", "distance_to_the_next_valence_band_eV": 1.82}, "measured": ["The measured electron mass is 0.105 ± 0.015 mₑ, the longitudinal mass, at 4 K (quoted by Egerton, thesis, 1968).", "The measured hole mass is 0.075 ± 0.01 mₑ, the transverse mass, at 4 K (quoted by Egerton, thesis, 1968).", "A mass that is measured cold, with few carriers, is for the band's edge, and in a polar crystal is raised by phonons, unless it has been corrected for that. A light band usually flattens away from its edge, so a mean over warm carriers is somewhat heavier.", "Measured: electron mass 0.16 m_e (300 K, n-type, 1-17e17 cm-3, apparent Faraday mass assuming spherical energy surfaces, Faraday rotation).", "Measured: electron mass 0.16 m_e (halite, density-of-states).", "Measured: electron mass 0.1 m_e.", "Measured: hole mass 0.1 m_e.", "Measured: hole mass 0.1 m_e (approximate)."], "ground_state": {"method": "r²SCAN+rVV10", "program": "dft", "energy_above_hull_meV_per_atom": 0, "magnetic_order": "none"}, "notes_on_the_results": {"notes": ["Spin–orbit coupling, which is left out, takes much of HSE06's gap, so the real masses may be far from these, and even several times lighter.", "The valence band comes within 0.02 eV of its top at L too.", "Spin–orbit coupling may invert these bands, which would make these masses false.", "The remaining notes are on the crystal's structure and ground state.", "The crystal's relaxation began in space group R3m with 2 atoms in the primitive cell, and ended within 0.03 Å of the higher symmetry of space group Fm-3m."]}, "run_times": {"this_property": ["r²SCAN+rVV10 single point with band energies, 5 runs (2 atoms, 432 k-points): from 7 s (bands at 111 k-points) to 9 s (bands at 320 k-points) on 4 vCPUs (AMD EPYC), summing to 41 s.", "BoltzTraP2, band interpolation and Boltzmann transport (2 atoms, 2 bands, 539 irreducible k-points): 7 s on 4 vCPUs (AMD EPYC).", "Together these used 3.2 vCPU-minutes."]}}